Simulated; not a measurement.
{"series": "Core levels after adsorption of compounds of Ta on Si(100)-(2×1), with one H on each dimer atom", "what_changes": "the ligands", "about": "These values are gathered from the members' own records, and the series may have further members that aren't given here. A pair of members is compared in the methods that have both. The methods disagree on it if two put it in opposite orders, each by more than any stated margin, and it's otherwise too close to tell if one is within that margin. Signs are counted likewise. A percentage is null where the mean size is within the margin. Agreement between methods doesn't show that they're right.", "quantities": [{"quantity": "Ta 4f7/2 binding energy from the clean face's vacuum level, in eV", "methods_and_checks": ["Plane-wave PAW DFT in VASP 6.6.1, as the difference of total energies with and without a core hole, corrected on a surface for the hole's periodic images. Each functional takes the same structure, which r²SCAN+rVV10 in our DFT code relaxed, mostly from a learned potential's proposal. Each element's binding energies are tied to one measured line, so the functionals' agreement on their size shows little, and it's their changes between members that test them. The runs have a frozen core, and on our test molecules r²SCAN's 2p shifts of Al, Si, P and S were on average 6 to 7% larger than all-electron PySCF's, by up to 0.6 eV, and some metals' were off by as large a share or more. A small shift whose initial- and final-state parts nearly cancel can be off by a larger one. A member with unlike atoms of an element gives the sort that its note names. Unless the quantity names an element, that atom can be of another element from one member to the next, as the one that binds comes first. Outside metals each face has its own zero, its vacuum level, so a change of binding energy between faces includes that of their potentials, and spectra wouldn't show it as it stands. Members can differ in their site and coverage, and their own records have the known errors."], "members": [{"member": "TaF5", "note": "4f7/2 of Ta in TaF5, bonded to 5 F and H; its own record has a doubt; its sort is unchecked against measurements. Its energy was slow to settle, probably as electrons drifted into a level that the hole pulls down, so every functional's value may include some or all of that transfer. Its values, but for PBEsol's, are from a second start, which stops sooner, with less transfer of electrons, and where a transfer is real the first may be the better.", "HSE06": 33.28, "PBEsol": 32.51}, {"member": "TaCl5", "note": "4f7/2 of Ta in TaCl5, bonded to H and 5 Cl; its own record has a doubt; its sort is unchecked against measurements. Its energy was slow to settle, probably as electrons drifted into a level that the hole pulls down, so every functional's value may include some or all of that transfer. Its values, but for PBEsol's, are from a second start, which stops sooner, with less transfer of electrons, and where a transfer is real the first may be the better.", "PBEsol": 30.97}, {"member": "Ta(NMe2)5", "note": "4f7/2 of Ta in Ta(NMe2)5 (which has no bond to the surface), bonded to 5 N; its sort is unchecked against measurements", "r²SCAN": 28.69, "HSE06": 28.62, "PBEsol": 28.18}]}, {"quantity": "shift of the named atom's line from the free molecule's, in eV", "methods_and_checks": ["Plane-wave PAW DFT in VASP 6.6.1, as the difference of total energies with and without a core hole, corrected on a surface for the hole's periodic images. Each functional takes the same structure, which r²SCAN+rVV10 in our DFT code relaxed, mostly from a learned potential's proposal. Each element's binding energies are tied to one measured line, so the functionals' agreement on their size shows little, and it's their changes between members that test them. The runs have a frozen core, and on our test molecules r²SCAN's 2p shifts of Al, Si, P and S were on average 6 to 7% larger than all-electron PySCF's, by up to 0.6 eV, and some metals' were off by as large a share or more. A small shift whose initial- and final-state parts nearly cancel can be off by a larger one. A member with unlike atoms of an element gives the sort that its note names. Unless the quantity names an element, that atom can be of another element from one member to the next, as the one that binds comes first. Outside metals each face has its own zero, its vacuum level, so a change of binding energy between faces includes that of their potentials, and spectra wouldn't show it as it stands. Members can differ in their site and coverage, and their own records have the known errors."], "members": [{"member": "TaF5", "note": "4f7/2 of Ta in TaF5, bonded to 5 F and H; counted from free TaF5's Ta bonded to 5 F; its own record has a doubt; its sort is unchecked against measurements. Its energy was slow to settle, probably as electrons drifted into a level that the hole pulls down, so every functional's value may include some or all of that transfer. Its values, but for PBEsol's, are from a second start, which stops sooner, with less transfer of electrons, and where a transfer is real the first may be the better.", "HSE06": -2.86, "PBEsol": -2.82}, {"member": "TaCl5", "note": "4f7/2 of Ta in TaCl5, bonded to H and 5 Cl; counted from free TaCl5's Ta bonded to 5 Cl; its own record has a doubt; its sort is unchecked against measurements. Its energy was slow to settle, probably as electrons drifted into a level that the hole pulls down, so every functional's value may include some or all of that transfer. Its values, but for PBEsol's, are from a second start, which stops sooner, with less transfer of electrons, and where a transfer is real the first may be the better.", "PBEsol": -2.28}, {"member": "Ta(NMe2)5", "note": "4f7/2 of Ta in Ta(NMe2)5 (which has no bond to the surface), bonded to 5 N; counted from free Ta(NMe2)5's Ta bonded to 5 N; its sort is unchecked against measurements", "r²SCAN": -0.68, "HSE06": -0.72, "PBEsol": -0.71}]}]}